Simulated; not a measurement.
{"fragment": "HCOO", "formula": "CHO2", "covered_by": "F*, 8 in the cell, or 7.1 a nm²", "face": "Mo(110)", "about": "Part of a network of reactions for the thermal atomic layer deposition of Mo on itself. The slab was cut from the crystal at rev-vdW-DF2's lattice (a = 3.149 Å), and is 6.7 Å thick, with its lowest 50% of atoms held. In rev-vdW-DF2's tests of this slab with Cl, CO and an adatom, a finer k-mesh than the energies' moved an energy of adsorption by up to 0.03 eV (1.5%), a wider cell (where the site was the same) by 0.02 eV (0.8%), and more held layers by 0.02 eV (0.9%), where the percentages are of those energies' mean size. ", "method": "Plane-wave PAW DFT in our DFT code. rev-vdW-DF2 made the structures and vibrations, from starts that learned potentials proposed, and r²SCAN+rVV10, optB88-vdW and RPBE are single points on those structures. optB88-vdW is close kin to rev-vdW-DF2, so their agreement shows little. RPBE has no dispersion, so it binds large fragments too weakly, to the slab and to each other. A star marks what is adsorbed. Energies are electronic, with no zero-point energy unless they say so. PET-MAD ran with D3 dispersion. The slab is Mo64, with its lowest 32 atoms held, in a cell of 1.12 nm² by 22.5 Å, with a dipole correction. Its k-mesh is 2×2 shifted for structures and 3×3 for energies, which are extrapolated from a Gaussian smearing of 0.2 eV. Each energy had a search for lower electronic states. rev-vdW-DF2's also tested for a magnet, and the other methods have spin only where it found one. In a bond or a structure the slab's atoms are marked (s) and the layer's (l), and z is from the slab's highest atom under the layer alone. Atoms count as bonded within 1.22 times the sum of their covalent radii plus 0.1 Å, and hollows of different stacking aren't told apart. Wavenumbers are with the slab held still, so by the reduced mass the stretch of a bond to one of its atoms is too low, by up to about half where that atom is much the lighter. The layer is held still too, so the stretch of a heavy atom's bond to one of its light atoms can be several times too low. The layer's copies are spectators, and whatever the equation names is added to them. Every structure has that same count, which stay whole on the slab but are arranged anew, and its energy is taken against the layer alone, as its own search arranged it, which needn't be the lowest way. What is added can squeeze the spectators into the rest of a small cell, which can cost more than on a wide face at this coverage. Only a metal atom that is added, bare or in a complex, may bond to spectators, and not if one of its ligands is their like. Any other bond to one counts as another species, and so as another step. Whether such a layer would form, or last at a process's temperature, isn't tested here.", "the_layer_alone_in_rev-vdW-DF2": {"copies_by_their_bonds": {"F to 2 Mo": 8}}, "known_errors": ["Against 9 binding energies of H, O and small molecules on Ru, Rh and Ir, derived from measurements, the mean absolute error was 0.33 eV (29% of the mean size) in rev-vdW-DF2, 0.49 (43%) in r²SCAN+rVV10, 0.33 (29%) in optB88-vdW and 0.29 (25%) in RPBE. In rev-vdW-DF2, all of them were too strong. RPBE's error is mostly that of NH₃ and two alkanes, which it binds too weakly or not at all. In rev-vdW-DF2, 7 differences between them of over 0.2 eV (0.61 on average) were 25% off, and 100% had the right sign. So rev-vdW-DF2 missed our pass mark (0.2 eV and 25%, with differences under 50% off and 85% right in sign). Trends between faces are barely tested. No measured case had a halogen, a precursor or a large ligand, or was on Mo or a compound.", "That check is of clean faces. Among spectators only two values were checked, water's binding among O on Ru and CO's barrier to burning among O on Rh (with 0.44 of a layer, against the measured 0.5), and the mean absolute error was 0.18 eV (20% of the mean size) in rev-vdW-DF2, 0.33 (37%) in r²SCAN+rVV10, 0.18 (21%) in optB88-vdW and 0.27 (30%) in RPBE. These are too few for a pass.", "A lower arrangement may exist. A fragment that is no step's reactant has seldom had such a start.", "Of 161 random states and tops on covered faces, a search twice as long from another seed found one lower by over 0.1 eV for 29 (18%), by 1.12 eV at most, and only a higher one for 25. It found one for 1 of the 2 that had none.", "In 14 random cases with no spin in the narrower cells, VASP's r²SCAN+rVV10 gave the saddles' heights over their two ends within 0.008 eV of this program's on average (1.0% of their mean size), and 0.04 eV at worst."], "search": "The learned potential PET-MAD relaxed 72 starts, and then 48 changes to the lowest. Another learned potential relaxed the lowest again. DFT relaxed 5 of the proposed structures.", "reaction": "2 H2O(g) + CH4(g) → HCOO* + 3.5 H2(g)", "its_energy_eV": {"covered": {"rev-vdW-DF2": 0.24, "r²SCAN+rVV10": 0.02, "optB88-vdW": 0.2, "RPBE": 1.68, "range": "1.66 eV, 310% of their mean size (0.22 eV without RPBE)", "signs": "too near zero to tell"}, "clean": {"rev-vdW-DF2": -0.16, "r²SCAN+rVV10": -0.11, "optB88-vdW": -0.26, "RPBE": 0.98}}, "rise_from_the_clean_face_eV": {"rev-vdW-DF2": 0.39, "r²SCAN+rVV10": 0.13, "optB88-vdW": 0.45, "RPBE": 0.7, "range": "0.57 eV, 137% of their mean size (0.32 eV without RPBE)", "signs": "agree"}, "in_rev-vdW-DF2": {"bonded": "O to 2 Mo (×2); C to 2 Mo", "bonded_on_the_clean_face": "O to 2 Mo (×2); C to 2 Mo", "bonds_to_the_slab_Å": {"O1–Mo(s)": [2.13, 2.21], "C2–Mo(s)": [2.32, 2.43], "O4–Mo(s)": [2.16, 2.16]}, "own_bonds_Å": {"O1–C2": 1.35, "C2–H3": 1.1, "C2–O4": 1.36}, "bader_charge_e": -1.1, "bader_charges_e": {"O1": -1.09, "C2": 0.93, "H3": 0.11, "O4": -1.06}, "work_function_eV": {"the_layer_alone": 5.54, "with_it": 5.22}, "wavenumbers_cm-1": "205 237 279 336 405 491 622 830 1073 1120 1278 3030", "to_the_nearest_spectators_Å": ["O1–F(l) 2.45", "O4–F(l) 2.74", "C2–F(l) 2.90"], "structure_Å": "O1 0.00 0.00 1.68; C2 0.90 -0.98 1.93; H3 1.55 -0.82 2.79; O4 0.51 -2.27 1.72; Mo(s) -1.53 0.16 0.10; Mo(s) 1.22 0.18 -0.06; Mo(s) 1.93 -2.21 0.11; Mo(s) -0.75 -2.32 -0.04; F(l) -1.36 2.03 1.46; F(l) 1.62 -4.77 1.58; F(l) 3.43 -2.36 1.62"}, "run_times": ["a search for a fragment's layers with the learned potential PET-MAD (90 atoms): 5,253 s on 16 vCPUs (AMD EPYC).", "anneals by molecular dynamics, and relaxations with a learned potential, and not DFT (72 atoms): 98 s on one shared H100.", "relaxations with a learned potential, and not DFT, 2 runs (72 to 76 atoms): 1 to 2 s each on one shared H100.", "rev-vdW-DF2 relaxation of a slab in our DFT code, 10 runs (72 to 76 atoms): 40 to 354 s each on 16 vCPUs (AMD EPYC, Intel Xeon).", "rev-vdW-DF2 single point on a slab in our DFT code, with a search for lower electronic states, 3 runs (72 to 76 atoms): 21 to 408 s each on 16 vCPUs (AMD EPYC, Intel Xeon).", "a search for a fragment's poses with the learned potential PET-MAD (68 atoms): 319 s on 16 vCPUs (AMD EPYC).", "a search for a fragment's poses among spectators with the learned potential PET-MAD (76 atoms): 533 s on 16 vCPUs (Intel Xeon).", "r²SCAN+rVV10 single point on a slab in our DFT code, with a search for lower electronic states, 2 runs (72 to 76 atoms): 111 to 330 s each on 16 vCPUs (AMD EPYC, Intel Xeon).", "optB88-vdW single point on a slab in our DFT code, with a search for lower electronic states, 2 runs (72 to 76 atoms): 48 to 60 s each on 16 vCPUs (AMD EPYC).", "RPBE single point on a slab in our DFT code, with a search for lower electronic states, 2 runs (72 to 76 atoms): 32 to 87 s each on 16 vCPUs (AMD EPYC, Intel Xeon).", "rev-vdW-DF2 force constants of an adsorbate by finite differences in our DFT code (76 atoms): 1,104 s on 16 vCPUs (Intel Xeon)."]}